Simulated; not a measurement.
{"formula": "ScHfRu2", "space_group": "P4/mmm", "property": "plasma frequency and Fermi velocity", "method": {"name": "r²SCAN", "program": "The DFT code and BoltzTraP2 26.3.1", "known_error": "In our tests on 28 metals, its plasma frequencies missed the measured ones by 13% in the median and were mostly too high, most of all in the magnets Fe and FeSn, at 1.7 and 2.6 times the measured."}, "notes": ["BoltzTraP2 interpolated the bands from 288 irreducible k-points. The sums over the Fermi surface are at 300 K, without spin–orbit coupling. The plasma frequency is Drude's, unscreened. All electrons are taken to have one mean free path λ, which isn't calculated. Correlations that make electrons heavier are left out."], "structure": {"cell": {"a": 3.212, "c": 6.42}, "sites": [["Sc", "1a", 0, 0, 0], ["Hf", "1b", 0, 0, 0.5], ["Ru", "2h", 0.5, 0.5, 0.2546]], "relaxed_in": "r²SCAN", "starting_structure": "a calculated one from the Open Quantum Materials Database"}, "values": {"plasma_frequency_eV": 5.96, "rms_fermi_velocity_1e5_m_per_s": 7.42, "resistivity_times_mean_free_path_1e-16_ohm_m2": 10.8, "lowest_plasma_frequency_eV": 5.87, "highest_plasma_frequency_eV": 6.01, "resistivity_times_mean_free_path_along_best_axis_1e-16_ohm_m2": 10.6, "resistivity_times_mean_free_path_along_worst_axis_1e-16_ohm_m2": 11.4}, "ground_state": {"method": "r²SCAN", "program": "dft", "energy_above_hull_meV_per_atom": 0, "magnetic_order": "none"}, "notes_on_the_results": {"notes": ["The plasma frequency is 6.01 eV in the ab plane and 5.87 along c, with a root mean square of 5.96. On their own k-mesh, these sums have 0.41 states per eV and atom at the Fermi level.", "The resistivity times λ is 10.6 × 10⁻¹⁶ Ω m² in the ab plane and 11.4 along c, with a harmonic mean of 10.8."]}, "run_times": {"this_property": ["r²SCAN single point with band energies, 3 runs (4 atoms, 648 k-points): from 8 s (bands at 108 k-points) to 13 s (bands at 320 k-points) on 4 vCPUs (AMD EPYC), summing to 32 s.", "BoltzTraP2, band interpolation and Boltzmann transport, 2 runs (4 atoms, 4 bands): 12 s (108 irreducible k-points) and 12 s (288 irreducible k-points) on 4 vCPUs (AMD EPYC).", "Together these used 3.7 vCPU-minutes."]}}